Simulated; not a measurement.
{"formula": "ZrMnAl5", "space_group": "P4/mmm", "property": "plasma frequency and Fermi velocity", "method": {"name": "r²SCAN", "program": "The DFT code and BoltzTraP2 26.3.1", "known_error": "In our tests on 28 metals, its plasma frequencies missed the measured ones by 13% in the median and were mostly too high, most of all in the magnets Fe and FeSn, at 1.7 and 2.6 times the measured."}, "notes": ["BoltzTraP2 interpolated the bands from 89 irreducible k-points. The sums over the Fermi surface are at 300 K, without spin–orbit coupling. The plasma frequency is Drude's, unscreened. All electrons are taken to have one mean free path λ, which isn't calculated. Correlations that make electrons heavier are left out.", "These are the figures of the magnetic order that is given, and can change much with that order.", "The remaining notes are on the crystal's structure and ground state.", "r²SCAN can give a metal moments that are too large, or that the real one lacks, and can choose the wrong order."], "caution": "The crystal's structure or ground state is in some doubt; see the notes after the results.", "structure": {"cell": {"a": 4.174, "c": 6.737}, "sites": [["Zr", "1a", 0, 0, 0], ["Mn", "1b", 0, 0, 0.5], ["Al", "1c", 0.5, 0.5, 0], ["Al", "4i", 0, 0.5, 0.3038]], "relaxed_in": "r²SCAN", "starting_structure": "a calculated one from the Open Quantum Materials Database"}, "values": {"plasma_frequency_eV": 2.81, "rms_fermi_velocity_1e5_m_per_s": 4.12, "resistivity_times_mean_free_path_1e-16_ohm_m2": 27.7, "lowest_plasma_frequency_eV": 2.27, "highest_plasma_frequency_eV": 3.67, "resistivity_times_mean_free_path_along_best_axis_1e-16_ohm_m2": 17.3, "resistivity_times_mean_free_path_along_worst_axis_1e-16_ohm_m2": 39.6}, "ground_state": {"method": "r²SCAN", "program": "dft", "energy_above_hull_meV_per_atom": 66, "magnetic_order": "antiferromagnetic"}, "notes_on_the_results": {"notes": ["The plasma frequency is 2.27 eV in the ab plane and 3.67 along c, with a root mean square of 2.81. On their own k-mesh, these sums have 0.30 states per eV and atom at the Fermi level.", "The resistivity times λ is 39.6 × 10⁻¹⁶ Ω m² in the ab plane and 17.3 along c, with a harmonic mean of 27.7.", "The remaining notes are on the crystal's structure and ground state.", "Against the structure on which the magnetic orders were first compared, the lowest one's relaxation strains the crystal by up to 1.9%."]}, "run_times": {"this_property": ["r²SCAN single point with band energies, 3 runs (14 atoms, 400 k-points, spin-polarised): from 12 s (bands at 46 k-points) to 19 s (bands at 320 k-points) on 16 vCPUs (AMD EPYC), summing to 47 s.", "BoltzTraP2, band interpolation and Boltzmann transport, 2 runs (14 atoms, 10 bands): 4 s (46 irreducible k-points) and 5 s (89 irreducible k-points) on 4 vCPUs (Intel Xeon).", "Together these used 13 vCPU-minutes."]}}